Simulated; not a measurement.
{"formula": "LaBiS3", "space_group": "P2_1/m", "property": "lattice thermal conductivity", "of": {"temperature_K": 600}, "method": {"name": "the phonons' Boltzmann equation with three-phonon, four-phonon and isotope scattering, and wave-like tunnelling between branches, on forces from r²SCAN+rVV10", "program": "The DFT code, phono3py 4.13 and FourPhonon 1.3, with our own scripts for the force constants", "known_error": "In our test of r²SCAN near 300 K on 7 crystals with such strongly damped phonons, it was typically a factor of 1.4 from the measured value, and mostly too low."}, "notes": ["The crystal is taken as perfectly ordered, and any mixing of its elements on one kind of site, as in a solid solution, would usually lower the conductivity, and greatly if their masses differ widely.", "The conductivity is a mean over directions, for the perfect lattice as it is at 0 K, whether or not that survives to this temperature.", "The force constants were fitted to the forces in 142 randomly displaced supercells, with Born charges found by perturbation theory with r²SCAN.", "The strongest bonds set the cubic forces' share, which says little of a loosely held atom.", "The carriers' medians are weighted by the heat that each mode carries, and that of the free path needn't be the product of the other two. These medians follow whichever modes still carry the heat, so more scattering can raise them.", "Branches are counted from the lowest at each wavevector.", "The phonons' mesh has 945 wavevectors, and a listed mode's share of the heat is that of all its equivalent wavevectors together. The modes nearest Γ also stand for the longer waves that the mesh misses, so their shares, and those of the lowest frequencies, depend on the mesh.", "Tunnelling between branches is in the conductivity, and is left out of the shares of the heat and of the medians.", "Wavevectors q are in the reciprocal axes of the conventional cell.", "The vibrations are calculated without spin–orbit coupling, which can shift them with such heavy atoms.", "The remaining notes are on the crystal's structure and ground state.", "Without spin–orbit coupling, the gap in r²SCAN+rVV10 of a compound of Pb, Bi or Po can be far wider than the real one, as it is in PbTe and Bi₂Te₃.", "With spin–orbit coupling a gap in r²SCAN+rVV10 is usually too narrow, so it needn't be nearer the real one than the gap without."], "caution": "Some of these results are doubtful; see the notes after them.", "structure": {"cell": {"a": 7.97, "b": 4.048, "c": 8.064, "beta": 93.27}, "sites": [["La", "2e", 0.1256, 0.25, 0.2798], ["Bi", "2e", 0.6529, 0.25, 0.1694], ["S", "2e", 0.1205, 0.25, 0.8942], ["S", "2e", 0.6108, 0.25, 0.8223], ["S", "2e", 0.8198, 0.25, 0.4729]], "relaxed_in": "r²SCAN+rVV10", "starting_structure": "a calculated one from the Alexandria database"}, "values": {"conductivity_W_per_m_K": 1.1, "conductivity_by_axis_W_per_m_K": {"a": 0.79, "b": 1.4, "c": 1.1}, "isotopically_pure_conductivity_W_per_m_K": 1.1, "conductivity_in_100_nm_grains_W_per_m_K": 0.95, "conductivity_by_axis_within_one_100_nm_grain_W_per_m_K": {"a": 0.69, "b": 1.3, "c": 0.91}, "frequency_below_which_heat_is_carried_in_100_nm_grains_cm-1": {"50%": 48, "90%": 148}, "percent_of_heat_by_the_lowest_three_branches_in_100_nm_grains": 54, "lattice_thermal_diffusivity_mm2_per_s": 0.7, "isochoric_heat_capacity_MJ_per_m3_K": 1.57, "heat_carriers": {"median_free_path_nm": 8.3, "median_speed_km_per_s": 1.9, "median_lifetime_ps": 4.2, "percent_of_heat_capacity_that_carries_half_the_heat": 1.2}, "frequency_below_which_heat_is_carried_cm-1": {"50%": 38, "90%": 134}, "percent_of_heat_by_frequency_cm-1": {"0 to 20": 19, "20 to 40": 34, "40 to 60": 14, "60 to 80": 9, "80 to 100": 9, "100 to 120": 2, "120 to 140": 3, "140 to 160": 2, "160 to 180": 1, "180 to 200": 1, "over 200": 5}, "percent_of_heat_by_branch": {"1": 23, "2": 20, "3": 18, "4": 5, "5": 3, "6": 4, "7 to 30": 27}, "modes_that_carry_the_most_heat": [{"branch": 3, "at": "q = (0, 0, 1/7)", "equivalent_wavevectors": 2, "frequency_cm-1": 26, "speed_km_per_s": 4.2, "lifetime_ps": 17, "percent_of_heat": 2.6}, {"branch": 3, "at": "q = (0, 1/15, 0)", "equivalent_wavevectors": 2, "frequency_cm-1": 25, "speed_km_per_s": 4.4, "lifetime_ps": 16, "percent_of_heat": 2.6}, {"branch": 3, "at": "q = (1/9, 0, 0)", "equivalent_wavevectors": 2, "frequency_cm-1": 19, "speed_km_per_s": 4.0, "lifetime_ps": 23, "percent_of_heat": 2.4}, {"branch": 2, "at": "q = (1/9, 1/15, 0)", "equivalent_wavevectors": 4, "frequency_cm-1": 16, "speed_km_per_s": 2.3, "lifetime_ps": 32, "percent_of_heat": 2.1}, {"branch": 1, "at": "q = (1/9, 1/15, 0)", "equivalent_wavevectors": 4, "frequency_cm-1": 13, "speed_km_per_s": 2.0, "lifetime_ps": 39, "percent_of_heat": 2.1}, {"branch": 1, "at": "q = (0, 1/15, 0)", "equivalent_wavevectors": 2, "frequency_cm-1": 12, "speed_km_per_s": 2.1, "lifetime_ps": 55, "percent_of_heat": 2.0}, {"branch": 3, "at": "q = (0, 1/15, 1/7)", "equivalent_wavevectors": 4, "frequency_cm-1": 34, "speed_km_per_s": 3.8, "lifetime_ps": 9.4, "percent_of_heat": 1.9}, {"branch": 2, "at": "q = (0, 0, 1/7)", "equivalent_wavevectors": 2, "frequency_cm-1": 13, "speed_km_per_s": 2.0, "lifetime_ps": 55, "percent_of_heat": 1.9}], "heat_capacity_weighted_anharmonic_linewidth_percent_of_frequency": 7.8, "cubic_forces_at_classical_thermal_displacements_percent_of_harmonic": 26, "four_phonon_percent_of_heat_carrying_phonons_scattering": 14, "tunnelling_percent_of_conductivity": 27}, "ground_state": {"method": "r²SCAN+rVV10", "program": "dft", "energy_above_hull_meV_per_atom": 45, "magnetic_order": "none"}, "notes_on_the_results": {"notes": ["The conductivity would be 13% higher without four-phonon scattering, and 1% lower in the relaxation-time approximation.", "Our own correction for the longest sound waves, which phono3py's mesh samples poorly, gives 9% of the conductivity.", "The grains' walls are taken to scatter every phonon. The conductivity in grains includes 0.30 W/(m K) of tunnelling, which was calculated again with the walls' scattering added to the modes' widths. The values by axis within one grain include tunnelling.", "Tunnelling isn't calculated again for the mean values without four-phonon scattering and with one isotope of each element, but is held at 0.29 W/(m K).", "By the fitted force constants, the lowest optical mode at Γ is 42 cm⁻¹, moving the atoms mostly along b, with 99% of its kinetic energy on Bi; and the lowest mode of the waves that double the cell, at q = (0, 0, 1/2), is 30 cm⁻¹, moving the atoms mostly along b, with 88% of its kinetic energy on Bi. Under 40 cm⁻¹ the fit can be off by tens of cm⁻¹, and can hide a weak instability. A mode can be low because its atoms are heavy, so these shares needn't show which atom is held most loosely.", "At 600 K its phonons are strongly damped. Heat then also shifts their frequencies, which is left out, and can change the value by a third or more.", "A separate calculation of its harmonic spectrum, by frozen waves, found no imaginary mode at its own wavevectors.", "The remaining notes are on the crystal's structure and ground state.", "The crystal lies 45 meV per atom above another structure of this formula, one built by analogy with a form of LaTmS₃, in space group P2_1/m too but with its atoms arranged differently."]}, "run_times": {"this_property": ["Drawing of randomly displaced supercells: 2 s on 4 vCPUs (AMD EPYC).", "r²SCAN+rVV10 single point, 140 runs: from 4 s (30 atoms, 2×2×2 k-mesh) to 27 s (50 atoms, 12 k-points) on 16 vCPUs (AMD EPYC), summing to 27 min.", "r²SCAN+rVV10 single point, 6 runs (40 atoms, 4 k-points): 19 to 24 s each on 4 vCPUs (AMD EPYC), summing to 2.2 min.", "r²SCAN DFPT permittivity and Born charges with their ground state (10 atoms, 72 k-points, further k-points of its own for the field's response): 31 s on 16 vCPUs (AMD EPYC).", "phono3py and FourPhonon, phonon Boltzmann transport with three-phonon scattering and randomly sampled four-phonon processes, after a fit of force constants to given forces (10 atoms, 945 three-phonon q-points): 5.2 min on 16 vCPUs (AMD EPYC).", "Together these used 8.9 vCPU-hours."]}}